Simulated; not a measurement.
{"formula": "YCuGa2Al", "space_group": "I-4m2", "property": "optical response and colour of a metal", "method": {"name": "r²SCAN", "program": "dft", "known_error": "In our tests on 21 metals, its reflectance near 633 nm missed the measured one by 4 percentage points in the median, but by 19 to 28 in copper, TiN and AuAl₂, and in an earlier test by 38 in VN."}, "notes": ["The spectrum is that of independent particles, without local fields or spin–orbit coupling. The free electrons' damping isn't calculated, but taken as 0.1 eV. The transitions between bands are smeared by 0.1 eV, and their lifetimes, which would smooth peaks and dips, are left out.", "A reflectance is a flat surface's at normal incidence, and the colour is that of its mirror reflection in daylight. They and ε are means over polarisations. The film is free-standing and has that mean ε, and the sunlight is AM1.5G. The sphere is far smaller than the wavelength, and a value for a range is a mean over photon energy.", "r²SCAN puts the filled d bands of Cu too high, so any transitions from them begin too low, in a true metal by some tenths of an eV.", "The lowest plasmon is taken as the first energy at which ε₁ rises through zero with an ε₂ under 2, or under 5 if that zero is sharp. The strongest peak of energy loss can lie far higher. Over 8 eV ε₁ often grazes zero, so the plasmon can be many eV wide, and another zero could have counted. Its energy hasn't been tested against measurement."], "values": {"unscreened_plasma_energy_of_free_electrons_eV": 4.34, "least_unscreened_plasma_energy_over_polarisations_eV": 3.24, "polarisation_of_plasmon_and_onset": "across c", "lowest_plasmon_eV": 14.67, "interband_onset_eV": null, "reflectance_percent": {"450 nm": 53, "550 nm": 51, "633 nm": 56, "650 nm": 58}, "permittivity_at_633_nm": {"ε1": -1.3, "ε2": 22}, "interband_ε2": {"0.5 eV": 45, "0.75 eV": 32, "1 eV": 30, "1.25 eV": 25, "1.5 eV": 25, "2 eV": 21, "3 eV": 14, "5 eV": 9.4}, "plasmonic_quality_−ε1/ε2_at_633_nm": 0.06, "colour_CIELAB": {"L*": 78, "a*": 2, "b*": 0, "C*": 2}, "sunlight_absorbed_by_an_opaque_piece_percent": 43, "daylight_through_a_10_nm_film_percent": 22, "width_of_hyperbolic_range_eV": 0.07, "absorption_of_a_small_sphere_in_water_um2_per_um3": {"400 to 700 nm": 14, "700 to 1350 nm": 4.8}, "mean_interband_ε2_from_800_to_2500_nm": 32}, "structure": {"cell": {"a": 4.031, "c": 10.81}, "sites": [["Y", "2a", 0, 0, 0], ["Cu", "2c", 0, 0.5, 0.25], ["Ga", "4e", 0, 0, 0.3877], ["Al", "2d", 0, 0.5, 0.75]], "relaxed_in": "r²SCAN", "starting_structure": "a calculated one from the Alexandria database"}, "ground_state": {"method": "r²SCAN", "program": "dft", "energy_above_hull_meV_per_atom": 12, "magnetic_order": "none"}, "notes_on_the_results": {"notes": ["The free electrons' plasma energy is 4.34 eV (4.8 across c and 3.2 along c). The plasmon is given for light polarised across c, where the crystal conducts best. That polarisation's ε₁ first rises through zero at 0.81 eV, but with an ε₂ of 25 that is too damped to count as a plasmon. The lowest zero that is sharp, or has little loss, is the plasmon at 14.67 eV.", "Up to 8 eV, the mean ε₂ of the transitions between bands has local peaks of 54 at 0.6 eV and 18 at 3.7 eV. For light polarised across c, the ε₂ of the transitions between bands is already over 1 at 0.3 eV, the lowest energy that is looked at, so no onset is given. A clear window, in which it stays under 1 just above the plasmon, is looked for only where the plasmon lies under 5 eV.", "At 633 nm, depending on the polarisation, it reflects 55% across c and 59% along c, a contrast of 3 points by the unrounded values.", "The absorption of a small sphere of it in water has no strong, clear peak between 0.5 and 5 eV, but rises to 54 μm² per μm³ by 5 eV. The sphere's plasmon needs ε₁ near −3.5 and a small ε₂.", "From 0.38 eV to 0.45 eV the crystal is hyperbolic: ε₁ is negative for one polarisation and positive for another, and in both larger in size than ε₂. The loss matters least at 0.40 eV, where ε is −88 + 40i across c and 52 + 42i along c. Its lower end is set by the positive ε₁, and just beyond it ε is 33 + 35i along c. Its upper end is set by the positive ε₁, and just beyond it ε is 71 + 77i along c."]}, "run_times": {"this_property": ["r²SCAN single point with independent-particle optics (5 atoms, 800 k-points, 400-point k-mesh for the optics, 62 bands, k·p interpolation between the k-points): 39 s on 4 vCPUs (AMD EPYC)."]}}